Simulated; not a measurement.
{"formula": "Sc6MgTe2", "space_group": "P-62m", "property": "a calculation that gave no result", "of": {"calculation": "magnetocrystalline anisotropy", "settings": {"functional": "r2SCAN", "self-consistent": false}}, "method": {"name": "magnetocrystalline anisotropy, for the crystal as relaxed in r²SCAN", "program": "dft"}, "caution": "The crystal's structure or ground state is in some doubt; see the notes after the results.", "structure": {"cell": {"a": 7.903, "c": 3.889}, "sites": [["Sc", "3f", 0.3997, 0, 0], ["Sc", "3g", 0.7385, 0, 0.5], ["Mg", "1a", 0, 0, 0], ["Te", "2d", "1/3", "2/3", 0.5]], "relaxed_in": "r²SCAN", "starting_structure": "a calculated one from the Alexandria database"}, "ground_state": {"method": "r²SCAN", "program": "dft", "energy_above_hull_meV_per_atom": 81, "magnetic_order": "ferromagnetic", "kind_of_order_is_decided_in_this_method": false}, "notes_on_the_results": {"notes": ["The anisotropy is not settled, since the spins' response to spin–orbit coupling could not be solved.", "The remaining notes are on the crystal's structure and ground state.", "The magnetic order is undecided, since the lowest states are too close to rank with confidence. DFT often gives a metal weak moments that the real one lacks, so this one's may not be real."]}, "run_times": {"this_calculation": ["r²SCAN single point with force-theorem magnetic anisotropy, stopped by an error (9 atoms, 250 k-points, spin-polarised): 53 s on 16 vCPUs (Intel Xeon)."]}}